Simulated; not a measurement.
{"formula": "Na6Hf2O7", "space_group": "P-1", "property": "electric field gradients and quadrupole couplings", "method": {"name": "r²SCAN", "program": "dft", "known_error": "In our tests on 74 crystals, 83 quadrupole couplings of various elements lay typically 10% from the measured ones, and within 25% four times in five, though small ones can be far off."}, "notes": ["The gradients are for atoms at rest. Vzz is the tensor's principal value of largest size. A coupling is the size of eQVzz/h, for the isotope's tabulated quadrupole moment Q (Stone, IAEA, INDC(NDS)-0833, 2021). A site's number counts its element's sites in the structure's order.", "Spin–orbit coupling is left out, which can move the gradients at and beside Hf. In our tests it moved some heavy elements' by next to nothing, and Bi's in Bi₂Se₃ by over half.", "The remaining notes are on the crystal's structure and ground state.", "The gap in r²SCAN is typically 20 to 30% too narrow, by our tests."], "caution": "Some of these results are doubtful; see the notes after them.", "values": {"sites": {"Na1": {"Vzz_1e21_V_per_m2": -1.33, "asymmetry": 0.96, "Vzz_axis": "at 72° to its shortest bond (to O)", "isotope": "23Na", "quadrupole_coupling_size_MHz": 3.34, "highest_NQR_line_MHz": 1.91}, "Na2": {"Vzz_1e21_V_per_m2": 1.71, "asymmetry": 0.33, "Vzz_axis": "at 20° to its shortest bond (to O)", "isotope": "23Na", "quadrupole_coupling_size_MHz": 4.29, "highest_NQR_line_MHz": 2.18}, "Na3": {"Vzz_1e21_V_per_m2": -2.03, "asymmetry": 0.93, "Vzz_axis": "at 12° to its shortest bond (to O)", "isotope": "23Na", "quadrupole_coupling_size_MHz": 5.1, "highest_NQR_line_MHz": 2.89}, "Hf": {"Vzz_1e21_V_per_m2": 15.9, "asymmetry": 0.29, "isotope": "177Hf", "quadrupole_coupling_size_MHz": 1293, "highest_NQR_line_MHz": 275}, "O1": {"Vzz_1e21_V_per_m2": -1.53, "asymmetry": 0.75, "isotope": "17O", "quadrupole_coupling_size_MHz": 0.949, "highest_NQR_line_MHz": 0.262}, "O2": {"Vzz_1e21_V_per_m2": -0.59, "asymmetry": 0.27, "isotope": "17O", "quadrupole_coupling_size_MHz": 0.362, "highest_NQR_line_MHz": 0.107}, "O3": {"Vzz_1e21_V_per_m2": 1.64, "asymmetry": 0.17, "isotope": "17O", "quadrupole_coupling_size_MHz": 1.01, "highest_NQR_line_MHz": 0.303}, "O4": {"Vzz_1e21_V_per_m2": 1.67, "asymmetry": 0.32, "isotope": "17O", "quadrupole_coupling_size_MHz": 1.04, "highest_NQR_line_MHz": 0.305}}}, "structure": {"cell": {"a": 5.571, "b": 5.673, "c": 6.534, "alpha": 87.37, "beta": 73.78, "gamma": 77.11}, "sites": [["Na", "2i", 0.2493, 0.5881, 0.4376], ["Na", "2i", 0.2779, 0.1184, 0.1754], ["Na", "2i", 0.2998, 0.1521, 0.685], ["Hf", "2i", 0.2417, 0.6446, 0.9312], ["O", "1a", 0, 0, 0], ["O", "2i", 0.004, 0.5045, 0.7887], ["O", "2i", 0.4432, 0.7559, 0.6545], ["O", "2i", 0.4813, 0.7022, 0.1111]], "relaxed_in": "r²SCAN", "starting_structure": "a calculated one from the Open Quantum Materials Database"}, "ground_state": {"method": "r²SCAN", "program": "dft", "energy_above_hull_meV_per_atom": 12, "magnetic_order": "none"}, "notes_on_the_results": {"notes": ["Where the asymmetry is near 1, Vzz's sign and axis say little."]}, "run_times": {"this_property": ["r²SCAN single point with electric field gradients (15 atoms, 240 k-points): 7 s on 16 vCPUs (AMD EPYC)."]}}